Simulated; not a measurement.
{"property": "adsorption energy", "adsorbate": "PtMe2(cod)", "adsorbate_name": "(1,5-cyclooctadiene)dimethylplatinum", "adsorbate_formula": "C10H18Pt", "surface": "bare Cu(111)", "series": ["Adsorption of compounds of Pt on bare Cu(111), changing the ligands", "Adsorption of PtMe2(cod) on the metals, nitrides and oxides that meet in selective deposition, changing the surface"], "definition": "The energy of the slab with one adsorbate, less those of the relaxed clean slab and the free adsorbate, so that a negative one means binding. It has no zero-point, thermal or spin–orbit term.", "method": "Plane-wave PAW DFT in our DFT code, with a dipole correction and Gaussian smearing of 0.2 eV, extrapolated to none. r²SCAN+rVV10 relaxed the slabs at a cutoff of 570 eV with a shifted 2×2 mesh, and their energies are single points with a shifted 4×4 mesh. rev-vdW-DF2 and vdW-DF2 each relaxed the lowest structure and its references again, with no search of its own (so a looser form may be lower in it) and with the slab scaled to its own lattice, at 510 eV (570 for vdW-DF2). VASP 6.6.1 repeated the main single points at 600 eV, from two starts of the spins and with a free moment. Its slabs had real-space projectors, and each of their starts began with a rough run in RPBE. The free adsorbate is in a box, at Γ with 0.01 eV of smearing, relaxed from a conformer that the learned potential OrbMol chose. Our DFT code's cutoffs are the middle of a smooth edge, and its single points have its search for lower electronic states. The slab's runs have no spin.", "slab": "The slab was cut from the bulk crystal, with 4 atomic layers. The lowest 2 are held at the bulk's places. Its cell has 64 Cu, and one adsorbate on one side, which is 1.14 per nm².", "search": "The learned potential PET-MAD with D3 and another learned potential proposed poses from 240 starts and 48 further moves. DFT took a few steps in 11 trials, and went on to relax 4. The search was for the whole molecule, and didn't look for its reactions, whose products may lie much lower. A further search with PET-MAD, from 80 more starts, let the molecule's ligands slip on its metal, and DFT's trials include its best whole poses. Starts were put in contact, so a barrier may lie between the gas and a structure here.", "known_errors": "Against 16 measured energies of NH₃ and small organic molecules on Cu, Ag, Au and Pt, r²SCAN+rVV10 failed our check. It missed them by 0.22 eV on average (31% of their mean), always binding too strongly, and changes between like cases by 0.22 eV (42%). The other methods' errors in the energies were 11% in rev-vdW-DF2, 34% in vdW-DF2 and 55% in RPBE (4 cases). None of those adsorbates had Pt. Against the RPA on its own structures, on Cu, Ru, Mo and TiN, r²SCAN+rVV10 bound molecules more strongly by 0.42 eV on average (44%, in 38 cases), and atoms and radicals by 0.45 eV (12%, in 17). rev-vdW-DF2 did so by 21% and 13%. In 70 random cases, two searches that were at least as thorough as this one differed by over 0.05 eV in five (by up to 1.2 eV, or about 50%), and in a sixth only one of them found a minimum with the molecule whole. So a lower structure is missed in a few per cent or more. In 25 cases, 1.3 to 2 times the area moved the energy by 0.02 eV on average (1%), and 0.19 at most. On ten metallic faces two more held layers moved CO's and O's energies by 0.06 eV on average (2%), and by 0.13 at most.", "adsorption_energy_eV": {"r²SCAN+rVV10": -1.12, "rev-vdW-DF2": -0.84, "vdW-DF2": -0.71, "r²SCAN+rVV10 in VASP": -1.14}, "agreement": "The 3 functionals agree on the sign. They span 0.41 eV, or 37% of r²SCAN+rVV10's value.", "log10_of_the_desorption_rate_per_s": {"about": "Only an estimate, which takes the binding energy for the barrier. Its prefactor of 1e16 per second is assumed, and could be off by two or three powers of ten. Each 0.1 eV of error in the energy is about another, and r²SCAN+rVV10 mostly binds too strongly, so the true rate is probably higher, and may lie outside the range. A reaction may come first.", "150 °C": {"r²SCAN+rVV10": 3, "range_over_the_functionals": [3, 8]}, "300 °C": {"r²SCAN+rVV10": 6, "range_over_the_functionals": [6, 10]}}, "in_r²SCAN+rVV10": {"geometry": {"about": "A bond here is a distance within 0.4 Å of the sum of two covalent radii, or 0.3 Å with H, and a partial one within about 0.7 Å.", "binding": "Its H is near enough to the surface's Cu for a long or partial bond.", "bonds_to_the_surface": {"adsorbate H (which had bonds to 1 C) to surface Cu": {"ang": [2.13], "bond_index_ICOBI": [0.02]}}, "height_of_its_lowest_C_over_the_outermost_Cu_ang": 2.83, "its_most_changed_bonds_free_and_adsorbed_ang": {"Pt–C": [[2.206, 2.262], [2.234, 2.288], [2.235, 2.215], [2.206, 2.209]], "C–H": [[1.092, 1.104], [1.093, 1.104], [1.092, 1.103], [1.085, 1.09]]}, "largest_move_in_the_slab_but_for_H_ang": {"Cu": 0.08}, "shortest_distance_to_its_periodic_images_ang": 3.69}, "parts_of_the_energy_eV": {"straining_the_slab": 0.02, "straining_the_adsorbate": 0.16, "between_its_periodic_images_without_the_slab": -0.05, "joining_the_two_in_those_shapes": -1.25}, "rVV10's_term_within_the_whole_eV": -0.79, "bader_charges_e": {"net_on_the_adsorbate's_atoms": -0.06, "at_its_closest_bonds_before_and_after": {"adsorbate H (which had bonds to 1 C)": [-0.02, -0.04], "surface Cu": [-0.03, 0.03]}}, "dipole_of_the_free_adsorbate_debye": 3.38, "work_function_clean_and_covered_eV": [4.93, 3.35], "d_band_centre_of_the_clean_site_from_the_fermi_level_eV": {"Cu": -2.61}, "structure": {"about": "In Å, from the slab's nearest atom, with z along the outward normal.", "cell_ang": [[10.07, 0.0, 0.0], [-5.035, 8.721, 0.0], [0.0, 0.0, 27.0]], "adsorbate": ["Pt -1.49 -1.98 3.30", "C -2.65 -0.31 2.99", "H -3.71 -0.55 2.83", "H -2.57 0.33 3.88", "H -2.32 0.32 2.15", "C 0.14 -0.81 2.83", "H -0.08 0.01 2.12", "H 0.99 -1.39 2.46", "H 0.45 -0.31 3.76", "C -2.31 -3.54 5.83", "C -0.78 -3.33 5.87", "C -0.13 -3.23 4.51", "C -0.44 -4.00 3.40", "C -1.42 -5.15 3.42", "C -2.87 -4.76 3.10", "C -3.27 -3.36 3.48", "C -2.99 -2.79 4.71", "H -2.72 -3.21 6.78", "H -2.54 -4.60 5.75", "H -0.57 -2.39 6.40", "H -0.31 -4.13 6.45", "H 0.81 -2.69 4.49", "H 0.26 -3.99 2.57", "H -1.37 -5.66 4.38", "H -1.10 -5.89 2.67", "H -3.57 -5.49 3.53", "H -3.02 -4.85 2.01", "H -4.03 -2.91 2.85", "H -3.55 -1.90 4.99"], "nearest_atoms_of_the_slab": ["Cu 0.00 0.00 0.00", "Cu -2.53 -4.37 -0.02", "Cu -2.53 0.00 0.01", "Cu 1.26 -2.20 -0.01", "Cu 0.00 -4.37 -0.01", "Cu -3.78 -6.55 -0.02", "Cu -1.26 -6.55 -0.01", "Cu -5.05 -4.37 -0.01", "Cu -3.80 -2.19 0.00", "Cu -1.27 2.19 -0.01", "Cu -5.05 -0.01 0.00", "Cu -3.79 2.18 0.00", "Cu 2.52 -0.01 -0.01", "Cu -1.28 -2.20 0.08", "Cu 2.51 -4.37 0.01", "Cu -6.30 -2.19 0.01"]}}, "as_the_other_functionals_relaxed_it": {"rev-vdW-DF2": {"lattice_longer_by_percent": 1.3, "distance_from_its_H_to_Cu_ang": 2.17}, "vdW-DF2": {"lattice_longer_by_percent": 5.4, "binding": "No atom of it is within bonding distance of the surface, and it has no ordinary hydrogen bond.", "distance_from_its_H_to_Cu_ang": 2.45}}, "orbital_levels_from_the_vacuum_eV": {"about": "An empty level within 1.2 eV of the vacuum is left out.", "r²SCAN+rVV10": {"free_adsorbate": {"highest_filled": -5.32, "lowest_empty": -1.53}}}, "runs_below": "They are those on the slab with its adsorbate, and any that ran out of memory. The references' had like inputs, and are left out with their warnings. The first steps were stopped after six on purpose, which our DFT code can call a failure.", "run_times": ["relaxations with a learned potential, and not DFT (93 atoms): 38 s on one shared H100.", "search for poses with the learned potential PET-MAD-S 1.6.0 and D3, 2 runs (93 atoms): 1,688 to 1,851 s each on 16 vCPUs (AMD EPYC).", "r²SCAN+rVV10 first steps from several poses in our DFT code, 3 runs (93 atoms): 669 to 3,129 s each on 8 vCPUs (AMD EPYC, Intel Xeon).", "r²SCAN+rVV10 relaxation in our DFT code, 6 runs (93 atoms): 395 to 1,046 s each on 8 vCPUs (AMD EPYC, Intel Xeon).", "r²SCAN+rVV10 single point in our DFT code, 3 runs (93 atoms): 333 to 962 s each on 16 vCPUs (AMD EPYC, Intel Xeon).", "rev-vdW-DF2 relaxation in our DFT code (93 atoms): 455 s on 8 vCPUs (AMD EPYC).", "rev-vdW-DF2 single point in our DFT code (93 atoms): 182 s on 16 vCPUs (Intel Xeon).", "vdW-DF2 relaxation in our DFT code (93 atoms): 598 s on 8 vCPUs (AMD EPYC).", "vdW-DF2 single point in our DFT code (93 atoms): 189 s on 16 vCPUs (Intel Xeon)."]}